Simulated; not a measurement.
{"formula": "ScNpMoO6", "space_group": "P4_2nm", "property": "relaxed structure and formation energy", "method": {"name": "r²SCAN+U (U = 1 eV on Np and 2.7 eV on Mo)", "program": "dft", "known_error": "On 18 oxides and halides of Np and Pu in our tests, each left out of the fit of its elements' energies, it missed measured formation enthalpies by 0.04 eV per atom on average, but, partly against estimated enthalpies, it put some halides 0.05 to 0.27 too low."}, "notes": ["A learned potential took the relaxation's first steps, and DFT finished it. No distortion of lower symmetry was looked for, except any that an order of spins or orbitals brings, so the crystal may be unstable against one.", "The values with spin–orbit coupling rest on a further run, with no atom moved and the spins started along c. All the others leave it out.", "The hull is built from a list of measured and predicted phases of these elements, in the same method. Most of those were relaxed by a learned potential and then loosely by DFT, which in a few left the potential's cell as it was.", "The energies of the metals with a U, and of O₂, F₂ and Cl₂, each have a shift that is fitted to measured formation enthalpies.", "A label such as O1 counts that element's sites, in the structure's order.", "The formation energy is relative to hcp Sc (ferromagnetic in r²SCAN, unlike the real metal; the moments lower that metal by about 40 meV per Sc atom), Np's fitted energy, Mo's fitted energy and O₂'s fitted energy.", "Our list of phases has no other structure of this formula, so none was compared.", "The moments on neptunium are the spins alone, without the orbital moment, which opposes the spin and is usually as large or larger. The real moments on neptunium, and their order, may be quite different, or they may vanish.", "Neptunium has no stable isotope, so this crystal is radioactive.", "The formation energy isn't corrected for spin–orbit coupling.", "The gap in r²SCAN+U may be too narrow, but a U on Mo or W can also open a gap in a crystal that is really a metal.", "r²SCAN+U can choose the wrong magnetic order, or give one to a crystal that really has none."], "caution": "Some of these results are doubtful; see the notes after them.", "values": {"formation_energy_eV_per_atom": -2.969, "energy_above_hull_meV_per_atom": 134, "band_gap_eV": 1.02, "gap_is_direct": false, "least_direct_gap_eV": 1.04, "density_g_per_cm3": 6.86, "volume_Å3_per_atom": 12.75, "magnetic_order": "ferromagnetic", "kind_of_order_is_decided_in_this_method": true, "net_moment_μB_per_formula_unit": 4.0, "band_gap_with_spin_orbit_eV": 0.96, "dimensions_of_bonding": 3, "is_polar": true, "nearest_neighbours_Å": {"Np–O": 2.08, "Sc–O": 2.09, "Mo–O": 2.1}, "neighbours": {"Sc": "6 O (2 at 2.09, 2 at 2.11 and 2 at 2.12 Å) [ScO₆ octahedron, angles 77 to 102°]", "Np": "6 O (2 at 2.08 and 4 at 2.09 Å) [NpO₆ octahedron, angles 78 to 101°]", "Mo": "6 O (4 at 2.10 and 2 at 2.11 Å) [MoO₆ octahedron, angles 78 to 102°]", "O1": "1 Np at 2.08 Å, 1 Mo at 2.11 Å and 1 Sc at 2.12 Å", "O2": "1 Np at 2.09 Å, 1 Mo at 2.10 Å and 1 Sc at 2.11 Å", "O3": "1 Sc at 2.09 Å, 1 Np at 2.09 Å and 1 Mo at 2.10 Å"}, "shortest_distances_of_other_pairs_Å": {"Sc–Mo": 3.23, "Np–Mo": 3.26, "Sc–Np": 3.27}, "lowest_mixture_of_other_formulas": [{"formula": "NpO2", "space_group": "Fm-3m", "share_of_atoms": 0.333, "formation_energy_eV_per_atom": -3.662, "structure_is_from": "the Materials Project"}, {"formula": "Sc2Mo3O12", "space_group": "Pbcn", "share_of_atoms": 0.315, "formation_energy_eV_per_atom": -2.571, "structure_is_from": "the Materials Project"}, {"formula": "Sc2O3", "space_group": "Ia-3", "share_of_atoms": 0.185, "formation_energy_eV_per_atom": -3.946, "structure_is_from": "the Materials Project"}, {"formula": "MoO2", "space_group": "P4_2/mnm", "share_of_atoms": 0.167, "formation_energy_eV_per_atom": -2.052, "structure_is_from": "the Materials Project"}], "energy_above_that_mixture_meV_per_atom": 134}, "structure": {"cell": {"a": 4.852, "c": 9.75}, "sites": [["Sc", "2a", 0, 0, 0], ["Np", "2a", 0, 0, 0.3351], ["Mo", "2a", 0, 0, 0.6691], ["O", "4c", 0.1932, 0.1932, 0.1701], ["O", "4c", 0.1926, 0.1926, 0.5011], ["O", "4c", 0.1948, 0.1948, 0.8351]], "relaxed_in": "r²SCAN+U (U = 1 eV on Np and 2.7 eV on Mo)", "before_relaxation": {"source": "a calculated one from the Alexandria database", "space_group": "P4_2nm", "cell": {"a": 4.914, "c": 9.827}, "sites": [["Sc", "2a", 0, 0, 0], ["Np", "2a", 0, 0, 0.3354], ["Mo", "2a", 0, 0, 0.6697], ["O", "4c", 0.1908, 0.1908, 0.1715], ["O", "4c", 0.193, 0.193, 0.4988], ["O", "4c", 0.1971, 0.1971, 0.8366]]}}, "notes_on_the_results": {"notes": ["Through its 6 O, Sc shares edges with 1 Np and 1 Mo, and corners with 4 Np and 4 Mo. Through its 6 O, Np shares edges with 1 Sc and 1 Mo, and corners with 4 Sc and 4 Mo. Through its 6 O, Mo shares edges with 1 Sc and 1 Np, and corners with 4 Sc and 4 Np.", "Occupations of the f and d shells' natural orbitals, out of 1 for each spin, with U = 2.7 eV on Mo and 1 eV on Np: Np, majority 1.00, 0.47, 0.39, 0.37, 0.22, 0.15, 0.11 and minority 0.24, 0.21, 0.19, 0.11, 0.09 × 2, 0.01; Mo, majority 0.94, 0.92, 0.91, 0.31, 0.30 and minority 0.27, 0.26, 0.11, 0.10 × 2. These 5f orbitals are found without spin–orbit coupling, which would mix them, so the real states are combinations of them.", "The electrons with a U may settle in several states, and this is the lowest that a search found in this cell.", "The band gap is indirect, from A to a point near k = (0.33, 0.33, 0). Both edges of the gap belong to the majority spin. The least direct gap within one spin lies at a point near k = (0.38, 0.38, 0.5). Here k is in the reciprocal axes of the conventional cell."]}, "run_times": {"relaxation_and_ground_state": ["The learned potential PET-OMat, first guess at the structure, which DFT may not use (18 atoms): 9 s on 4 vCPUs (AMD EPYC).", "r²SCAN+U single point, 14 runs: from 18 s (18 atoms, 75 k-points, light settings) to 2.2 min (18 atoms, 75 k-points, spin-polarised, light settings) on 4 vCPUs (Intel Xeon), summing to 14 min.", "r²SCAN+U single point, 10 runs (spin-polarised): from 32 s (36 atoms, 32 k-points, light settings) to 7.7 min (72 atoms, 48 k-points) on 16 vCPUs, summing to 15 min.", "r²SCAN+U search for the lowest filling of the orbitals, 2 runs (18 atoms, 18 k-points, spin-polarised, light settings): 30 to 45 s each on 4 vCPUs (Intel Xeon).", "r²SCAN+U relaxation, 4 runs (spin-polarised): from 95 s (18 atoms, 75 k-points, 7 steps) to 8.8 min (72 atoms, 12 k-points, 6 steps) on 16 vCPUs (Intel Xeon), summing to 14 min.", "r²SCAN+U relaxation (18 atoms, 75 k-points, 8 steps): 3.2 min on 4 vCPUs (Intel Xeon).", "r²SCAN+U single point with band energies, 3 runs (18 atoms, 192 k-points, spin-polarised): from 46 s (bands at 7 k-points) to 64 s (bands at 48 k-points) on 16 vCPUs (Intel Xeon), summing to 2.7 min.", "r²SCAN+U single point with band energies (18 atoms, 32 k-points, bands at 19 k-points, spin-polarised): 91 s on 4 vCPUs (Intel Xeon).", "r²SCAN+U+SOC single point with band energies (18 atoms, 32 k-points, bands at 19 k-points): 36 s on 16 vCPUs (AMD EPYC).", "Together these used 10 vCPU-hours."]}}